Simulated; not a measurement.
{"formula": "TlGaTe2", "space_group": "I4/mcm", "property": "dielectric response", "method": {"name": "r²SCAN perturbation theory for the field, and r²SCAN+rVV10 finite displacements for the vibrations, at 0 K", "program": "dft", "known_error": "In our tests against measurements, in r²SCAN, electronic permittivities of main-group and closed-shell compounds were typically 4% too high (65 crystals), and static ones from 20 to 40 were 16% off (20, mostly measured at room temperature)."}, "notes": ["In our tests on crystals that have gaps under 1.5 eV and no Pb or Bi, the electronic permittivity was up to 40% off.", "The indices and the reflectance, at normal incidence, hold well below the gap and above the vibrations, and the polarisability is by Clausius and Mossotti's relation. A single permittivity is a mean over directions, and the single index and the reflectance follow from the mean electronic permittivity. The principal indices are listed lowest first, and the birefringence is their spread.", "Tensors have x along a and y in the plane of a and b, and a Born tensor is that of the atom at its site's listed position, with a row for each direction of the field.", "The listed frequencies are harmonic, at Γ and transverse, with each degenerate set given once. Stability away from Γ wasn't calculated.", "The values leave out spin–orbit coupling.", "The remaining notes are on the crystal's structure and ground state.", "Without spin–orbit coupling, a narrow gap in r²SCAN+rVV10 of a compound of Sb, Te, Hg or Tl can be too wide as well as too narrow.", "With spin–orbit coupling a gap in r²SCAN+rVV10 is usually too narrow, so it needn't be nearer the real one than the gap without."], "caution": "Some of these results are doubtful; see the notes after them.", "structure": {"cell": {"a": 8.465, "c": 6.837}, "sites": [["Tl", "4a", 0, 0, 0.25], ["Ga", "4b", 0, 0.5, 0.25], ["Te", "8h", 0.1691, 0.6691, 0]], "relaxed_in": "r²SCAN+rVV10", "starting_structure": "a measured one from the Crystallography Open Database"}, "values": {"static_permittivity": 31.5, "electronic_permittivity": 11.7, "ionic_permittivity": 19.8, "refractive_index": 3.42, "principal_refractive_indices": [3.369, 3.369, 3.53], "birefringence": 0.16, "reflectance_below_the_gap": 0.3, "electronic_polarisability_Å3_per_formula_unit": 22.8, "static_permittivity_tensor": [[23.8, 0, 0], [0, 23.8, 0], [0, 0, 47.0]], "electronic_permittivity_tensor": [[11.4, 0, 0], [0, 11.4, 0], [0, 0, 12.5]], "born_charges_e": [{"site": "Tl", "mean": 2.55, "tensor": [[2.74, 0, 0], [0, 2.74, 0], [0, 0, 2.16]]}, {"site": "Ga", "mean": 2.71, "tensor": [[2.07, 0, 0], [0, 2.07, 0], [0, 0, 3.98]]}, {"site": "Te", "mean": -2.63, "tensor": [[-2.41, -0.09, 0], [-0.09, -2.41, 0], [0, 0, -3.07]]}], "infrared_active_frequencies_cm-1": [22, 42, 86, 178, 196], "permittivity_that_each_adds": [9.98, 6.05, 1.46, 1.52, 0.76], "other_optical_frequencies_cm-1": [26, 39, 67, 81, 85, 107, 116, 137, 167, 227], "highest_polar_longitudinal_frequency_cm-1": 209}, "ground_state": {"method": "r²SCAN+rVV10", "program": "dft", "energy_above_hull_meV_per_atom": 0, "magnetic_order": "none"}, "notes_on_the_results": {"notes": ["The least direct gap is only 0.75 eV in r²SCAN+rVV10, whose gaps are usually too narrow, so the electronic permittivity and the figures that grow with it may be too large. In our tests r²SCAN's ε∞ was 7% above measurement in GaAs, but 29% in Cu₂O, whose band edge has d states.", "Of the 19.8 that the ions add to the mean permittivity, 9.98 comes from the vibration at 22 cm⁻¹ (kinetic energy 61% Tl and 30% Te) and 6.05 from that at 42 cm⁻¹ (54% Tl, 33% Te and 13% Ga). The polar vibrations' mean frequency, weighted by what each adds and taken over inverse squares, is 29 cm⁻¹.", "The lowest optical vibration's kinetic energy is 61% Tl and 30% Te, and the highest one's 77% Ga and 23% Te.", "The structure's symmetry forbids piezoelectricity."]}, "run_times": {"this_property": ["r²SCAN+rVV10 finite-difference Γ-point phonons with their ground state (8 atoms, 192 k-points): 3.6 min on 4 vCPUs (Intel Xeon 6975P-C).", "r²SCAN+rVV10 finite-difference Γ-point phonons with their ground state (8 atoms, 9×9×9 k-mesh): 94 s on 16 vCPUs (AMD EPYC 9R45).", "r²SCAN DFPT permittivity and Born charges with their ground state (8 atoms, 192 k-points, further k-points of its own for the field's response): 49 s on 16 vCPUs (Intel Xeon).", "Together these used 52 vCPU-minutes."]}}